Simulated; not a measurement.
{"formula": "LaAlSe3", "space_group": "C2/m", "property": "band gap", "method": {"name": "HSE06, without phonons or spin–orbit coupling, but for the values that name the coupling", "program": "dft", "known_error": "In our tests on 150 semiconductors to which it gave 1 to 4 eV, HSE06 missed the measured gap by 0.3 eV on average, and was up to about 1 eV too narrow in ionic ones."}, "notes": ["Coordinates of k are in the reciprocal axes of the conventional cell."], "structure": {"cell": {"a": 12.693, "b": 9.212, "c": 4.483, "beta": 90.7}, "sites": [["La", "4i", 0.2293, 0, 0.755], ["Al", "4g", 0, 0.3173, 0], ["Se", "4i", 0.3974, 0, 0.2526], ["Se", "8j", 0.1376, 0.1969, 0.2521]], "relaxed_in": "r²SCAN+rVV10", "starting_structure": "a calculated one from the Alexandria database"}, "values": {"band_gap_eV": 1.92, "gap_type": "indirect", "valence_top_at": "zone-boundary point k = (1, 0, 0)", "conduction_bottom_at": "Γ", "least_direct_gap_eV": 2.14, "least_direct_gap_at": "Γ", "band_gap_with_spin_orbit_eV": 1.91}, "ground_state": {"method": "r²SCAN+rVV10", "program": "dft", "energy_above_hull_meV_per_atom": 61, "band_gap_eV": 1.51, "magnetic_order": "none"}, "notes_on_the_results": {"notes": ["The gap with spin–orbit coupling is HSE06's, less the 0.01 eV that the coupling takes from the gap in r²SCAN on this structure."]}, "run_times": {"this_property": ["HSE06 single point with band energies (10 atoms, 36 k-points, bands at 4 k-points): 30 s on 16 vCPUs (AMD EPYC).", "r²SCAN single point, 2 runs (10 atoms): 9 s (36 k-points) and 18 s (144 k-points) on 4 vCPUs (AMD EPYC).", "r²SCAN single point with band energies (10 atoms, 36 k-points, bands at 85 k-points): 8 s on 16 vCPUs (AMD EPYC).", "r²SCAN single point with band energies (10 atoms, 36 k-points, bands at 10 k-points): 12 s on 4 vCPUs (AMD EPYC).", "r²SCAN+SOC single point with band energies (10 atoms, 36 k-points, with a search for the band edges over many further k-points): 16 s on 16 vCPUs (AMD EPYC).", "Together these used 17 vCPU-minutes.", "Of these, the runs added for a study of the band edges with spin–orbit coupling (methods run: r²SCAN, r²SCAN+SOC) used 9.0 vCPU-minutes.", "A calculation may also rest on runs that weren't added for it."]}}